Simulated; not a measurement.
{"formula": "Y4InSi3", "space_group": "Pmm2", "property": "relaxed structure and formation energy", "method": {"name": "r²SCAN", "program": "dft", "known_error": "On alloys and other crystals with few anions or none in our tests, it missed measured formation enthalpies by 0.05 eV per atom and volumes by 1.5% on average. Its competing phases and elements may have used any of our builds. Put on one zero, their energies agreed within 0.13 meV per atom in nine of ten, but about one magnetic run in fifty ended in another state."}, "notes": ["A learned potential took the relaxation's first steps, and DFT finished it. No distortion of lower symmetry was looked for, except any that an order of spins or orbitals brings, so the crystal may be unstable against one.", "The hull is built from a list of measured and predicted phases of these elements, in the same method. Most of those were relaxed by a learned potential and then loosely by DFT, which in a few left the potential's cell as it was.", "In our tests the cohesive energies of 22 transition metals missed by 0.4 eV per atom on average, and a compound carries its elements' errors in proportion.", "The states at the Fermi level are averaged over about 0.1 eV.", "A label such as Y1 counts that element's sites, in the structure's order.", "The formation energy is relative to hcp Y (ferromagnetic in r²SCAN, unlike the real metal; the moments lower that metal by about 40 meV per Y atom), tetragonal In and diamond Si.", "Our list of phases has no other structure of this formula, so none was compared."], "values": {"formation_energy_eV_per_atom": -0.792, "energy_above_hull_meV_per_atom": 44, "cohesive_energy_eV_per_atom": 4.9, "band_gap_eV": 0.0, "states_at_fermi_level_per_eV_per_atom": 0.53, "unenhanced_sommerfeld_coefficient_mJ_per_K2_per_mol_of_atoms": 1.24, "density_g_per_cm3": 4.93, "volume_Å3_per_atom": 23.36, "magnetic_order": "none", "dimensions_of_bonding": 3, "is_polar": true, "nearest_neighbours_Å": {"Si–Si": 2.55, "In–Si": 2.68, "Y–Si": 2.95}, "neighbours": {"Y1": "6 Si (4 at 3.01 and 2 at 3.13 Å), 1 In at 3.17 Å and 6 Y (2 at 3.52 and 4 at 3.79 Å)", "Y2": "5 Si (1 at 3.00 and 4 at 3.01 Å), 2 In at 3.26 Å and 6 Y at 3.76 Å", "Y3": "7 Si (1 at 2.95, 4 at 3.02 and 2 at 3.15 Å) and 6 Y (2 at 3.52 and 4 at 3.76 Å)", "Y4": "3 Si (1 at 3.03 and 2 at 3.38 Å), 4 In at 3.04 Å and 6 Y (2 at 3.76 and 4 at 3.79 Å)", "In": "2 Si at 2.68 Å (95° apart) and 7 Y (4 at 3.04, 1 at 3.17 and 2 at 3.26 Å)", "Si1 and Si3": "2 Si at 2.55 Å (102° apart) and 7 Y at 3.00 to 3.15 Å", "Si2": "2 In at 2.68 Å (95° apart) and 7 Y (1 at 2.95, 4 at 3.01 and 2 at 3.38 Å)"}, "shortest_distances_of_other_pairs_Å": {"In–In": 3.96}, "lowest_mixture_of_other_formulas": [{"formula": "YSi", "space_group": "Cmcm", "share_of_atoms": 0.632, "formation_energy_eV_per_atom": -0.9, "structure_is_from": "the Materials Project"}, {"formula": "Y11In6Si4", "space_group": "I4/mmm", "share_of_atoms": 0.309, "formation_energy_eV_per_atom": -0.746, "structure_is_from": "the Materials Project"}, {"formula": "Y3In5", "space_group": "Pnma", "share_of_atoms": 0.059, "formation_energy_eV_per_atom": -0.621, "structure_is_from": "the Materials Project"}], "energy_above_that_mixture_meV_per_atom": 44}, "structure": {"cell": {"a": 3.96, "b": 4.357, "c": 10.834}, "sites": [["Y", "1a", 0, 0, 0], ["Y", "1b", 0, 0.5, 0.4843], ["Y", "1c", 0.5, 0, 0.2687], ["Y", "1d", 0.5, 0.5, 0.7794], ["In", "1a", 0, 0, 0.7077], ["Si", "1b", 0, 0.5, 0.2075], ["Si", "1c", 0.5, 0, 0.5413], ["Si", "1d", 0.5, 0.5, 0.059]], "relaxed_in": "r²SCAN", "before_relaxation": {"source": "a guess, made by putting other elements into a structure that a learned potential had relaxed, and scaling its cell", "space_group": "Pmm2", "cell": {"a": 3.977, "b": 4.314, "c": 10.789}, "sites": [["Y", "1a", 0, 0, 0], ["Y", "1b", 0, 0.5, 0.4983], ["Y", "1c", 0.5, 0, 0.2754], ["Y", "1d", 0.5, 0.5, 0.7768], ["In", "1a", 0, 0, 0.7172], ["Si", "1b", 0, 0.5, 0.2229], ["Si", "1c", 0.5, 0, 0.5572], ["Si", "1d", 0.5, 0.5, 0.0537]]}}, "notes_on_the_results": {"notes": ["No lower state came from starting with parallel or opposed spins."]}, "run_times": {"relaxation_and_ground_state": ["The learned potential PET-MAD, first guess at the structure, which DFT may not use (8 atoms): 12 s on 4 vCPUs (AMD EPYC).", "r²SCAN single point, 10 runs (8 atoms): from 6 s (160 k-points, light settings) to 24 s (160 k-points, spin-polarised, light settings) on 4 vCPUs (AMD EPYC), summing to 2.7 min.", "r²SCAN single point, 2 runs (16 atoms, spin-polarised, light settings): 32 s (96 k-points) and 35 s (80 k-points) on 16 vCPUs (Intel Xeon).", "r²SCAN relaxation (8 atoms, 210 k-points, 5 steps): 31 s on 16 vCPUs (Intel Xeon).", "r²SCAN single point with band energies (8 atoms, 240 k-points, bands at 216 k-points): 16 s on 16 vCPUs (Intel Xeon).", "Together these used 42 vCPU-minutes."]}}